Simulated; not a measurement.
{"formula": "Sr2AuZn3", "space_group": "Fmmm", "property": "Mössbauer parameters", "of": {"nucleus": "197Au"}, "method": {"name": "r²SCAN", "program": "dft", "known_error": "Those of linear gold(I) were 11 to 38% too small, and those of square-planar gold(III) up to 1.9 mm/s off, most of all where the measured one is near zero."}, "notes": ["Spin–orbit coupling is left out, which can move the gradients at and beside Au. In our tests it moved some heavy elements' by next to nothing, and Bi's in Bi₂Se₃ by over half.", "The line was fitted to shifts from −1.47 to +2.45 mm/s, so one outside that range may be further off."], "values": {"sites": {"Au": {"isomer_shift_mm_per_s": null, "quadrupole_splitting_mm_per_s": 2.82, "Vzz_1e21_V_per_m2": 26.5, "asymmetry": 0.05, "Vzz_axis": "along a"}}}, "structure": {"cell": {"a": 8.562, "b": 9.041, "c": 15.531}, "sites": [["Sr", "8f", 0.25, 0.25, 0.25], ["Sr", "8g", 0.243, 0, 0], ["Au", "8i", 0, 0, 0.1667], ["Zn", "8i", 0, 0, 0.3355], ["Zn", "16m", 0, 0.2463, 0.4173]], "relaxed_in": "r²SCAN", "starting_structure": "a calculated one from the Alexandria database"}, "ground_state": {"method": "r²SCAN", "program": "dft", "energy_above_hull_meV_per_atom": 14, "magnetic_order": "none"}, "notes_on_the_results": {"notes": ["The parameters are for atoms at rest. Velocities are for the γ ray of 77.3 keV. The splitting has the sign of eQVzz, for the ground level's tabulated quadrupole moment Q of +547 mb (Stone, IAEA, INDC(NDS)-0833, 2021).", "At Au the isomer shift comes out as +5.66 mm/s.", "By Löwdin's projections in the DFT code, Au's d orbitals hold 9.73 electrons, and dxy + dx²−y² − (dxz + dyz)/2 − dz² is −0.01, with z along the axis of Vzz. These counts move charge from anions to cations, so they compare only between sites with like neighbours, and to about 0.03 electron. A positive imbalance makes Vzz more positive, but uneven p orbitals, which aren't counted, often outweigh it.", "The isomer shift is against a source in Pt, from the density at the nucleus by a straight line that is fitted to the measured shifts of 12 sites. It misses those by nearly a fifth of their range, so the shift isn't given as a value."]}, "run_times": {"this_property": ["r²SCAN single point with electric field gradients (12 atoms, 600 k-points): 56 s on 4 vCPUs (Intel Xeon).", "r²SCAN single point with electric field gradients on a coarser k-mesh as a check (12 atoms, 288 k-points): 44 s on 4 vCPUs (Intel Xeon).", "r²SCAN single point (12 atoms, 288 k-points): 16 s on 16 vCPUs (AMD EPYC).", "Together these used 11 vCPU-minutes."]}}